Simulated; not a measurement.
{"formula": "Cs2SiS3", "space_group": "C2/m", "property": "phonon spectrum", "method": {"name": "harmonic phonons by finite displacements in r²SCAN+rVV10", "program": "The DFT code for the forces and phonopy 4.13 for the interpolation, with our own scripts for the force constants and sums", "known_error": "In our tests of r²SCAN on insulators without moments, the highest optical frequency at Γ, without any longitudinal shift, was typically 1.3% from the measured one (91 crystals) and the entropy at 298 K 1.2% (62), with nine in ten within about 6 and 4%, but one soft polar mode was 30% too low."}, "notes": ["The force constants are from frozen waves at 6 distinct wavevectors, on a superlattice that is at least 14 Å across.", "The LO–TO splitting is from Born charges and ε∞ found by perturbation theory with r²SCAN.", "The optical frequencies at Γ are without the shift of the longitudinal modes.", "The sums over the modes are given whether or not the crystal survives to each temperature, and leave out anharmonicity and thermal expansion.", "An instability between the calculated wavevectors could be missed, as could a weak one to a uniform strain.", "The Debye temperature is that of a Debye spectrum with the same mean frequency, and can lie far from the usual one, which rests on the sound waves.", "The dispersion's lines are in the reciprocal axes of the conventional cell, and run from Γ up to the wave that doubles the primitive cell. A point with * is interpolated, which is least sure for the lowest branches, and can make a real mode imaginary. At ζ = 0 the longitudinal modes have their shift for that direction.", "Wavevectors q are in the reciprocal axes of the conventional cell.", "The remaining notes are on the crystal's structure and ground state.", "The gap in r²SCAN+rVV10 is typically 20 to 30% too narrow, by our tests."], "values": {"has_imaginary_modes": false, "highest_frequency_cm-1": 618, "optical_frequencies_at_gamma_cm-1": [28, 45, 46, 46, 48, 52, 60, 62, 65, 67, 88, 92, 103, 104, 119, 125, 135, 163, 175, 192, 198, 221, 239, 240, 276, 347, 377, 390, 487, 491, 555, 585, 587], "highest_longitudinal_frequency_at_gamma_cm-1": 618, "frequencies_at_zone_boundary_cm-1": {"q = (1, 0, 1/2)": [20, 27, 30, 35, 42, 43, 46, 50, 55, 57, 62, 70, 72, 83, 94, 101, 105, 119, 128, 135, 163, 175, 192, 197, 221, 240, 240, 277, 347, 376, 391, 486, 491, 560, 590, 611], "q = (0, 0, 1/2)": [24, 25, 25, 30, 41, 42, 43, 50, 51, 59, 66, 71, 74, 88, 93, 97, 100, 118, 129, 136, 162, 182, 192, 197, 223, 239, 240, 277, 347, 381, 391, 487, 526, 556, 589, 593], "q = (1, 0, 0)": [26, 27, 37, 38, 38, 38, 42, 50, 50, 59, 62, 69, 75, 83, 95, 97, 101, 117, 129, 136, 162, 176, 192, 197, 222, 239, 240, 277, 347, 380, 391, 486, 503, 563, 594, 600], "q = (1/2, 1/2, 1/2)": [30, 39, 39, 44, 47, 54, 54, 57, 58, 63, 67, 68, 70, 84, 97, 99, 104, 118, 128, 140, 166, 176, 197, 198, 222, 238, 242, 275, 348, 376, 390, 494, 498, 547, 585, 595], "q = (1/2, 1/2, 0)": [30, 36, 39, 46, 46, 52, 54, 54, 59, 61, 62, 72, 72, 86, 95, 99, 104, 120, 127, 140, 165, 175, 197, 198, 222, 239, 242, 276, 348, 376, 390, 491, 504, 547, 587, 588]}, "dispersion_cm-1": {"(ζ, 0, 0)": {"ζ = 0": [0, 0, 0, 28, 45, 45, 46, 48, 54, 61, 62, 65, 70, 88, 92, 104, 112, 119, 133, 135, 163, 175, 192, 198, 225, 239, 240, 276, 347, 380, 390, 487, 520, 555, 585, 599], "ζ = 1/2*": [17, 26, 28, 33, 41, 43, 44, 46, 54, 59, 62, 66, 73, 85, 94, 102, 102, 119, 128, 135, 163, 178, 192, 198, 223, 239, 240, 275, 347, 381, 391, 486, 511, 559, 590, 599], "ζ = 1": [26, 27, 37, 38, 38, 38, 42, 50, 50, 59, 62, 69, 75, 83, 95, 97, 101, 117, 129, 136, 162, 176, 192, 197, 222, 239, 240, 277, 347, 380, 391, 486, 503, 563, 594, 600]}, "(0, ζ, 0)": {"ζ = 0": [0, 0, 0, 28, 45, 45, 46, 48, 52, 60, 62, 65, 67, 88, 103, 104, 119, 120, 125, 135, 163, 175, 195, 198, 221, 239, 240, 276, 347, 377, 390, 491, 500, 555, 585, 587], "ζ = 1/2*": [24, 32, 43, 43, 47, 51, 54, 60, 62, 62, 64, 68, 69, 84, 98, 101, 106, 118, 128, 139, 165, 175, 197, 199, 221, 239, 242, 274, 348, 378, 389, 491, 500, 550, 586, 588], "ζ = 1": [26, 27, 37, 38, 38, 38, 42, 50, 50, 59, 62, 69, 75, 83, 95, 97, 101, 117, 129, 136, 162, 176, 192, 197, 222, 239, 240, 277, 347, 380, 391, 486, 503, 563, 594, 600]}, "(0, 0, ζ)": {"ζ = 0": [0, 0, 0, 28, 45, 45, 46, 48, 52, 61, 62, 65, 67, 88, 92, 104, 119, 119, 127, 135, 163, 175, 192, 198, 227, 239, 240, 276, 347, 381, 390, 487, 528, 555, 585, 594], "ζ = 1/4*": [14, 17, 28, 34, 40, 43, 44, 45, 50, 60, 63, 66, 72, 88, 93, 102, 110, 118, 128, 135, 163, 179, 192, 198, 225, 239, 240, 277, 347, 381, 391, 487, 527, 555, 587, 594], "ζ = 1/2": [24, 25, 25, 30, 41, 42, 43, 50, 51, 59, 66, 71, 74, 88, 93, 97, 100, 118, 129, 136, 162, 182, 192, 197, 223, 239, 240, 277, 347, 381, 391, 487, 526, 556, 589, 593]}}, "density_of_states": {"bin_width_cm-1": 40, "percent_of_modes": [9, 27, 14, 6, 11, 6, 6, 0, 3, 6, 0, 0, 5, 3, 5, 1]}, "mean_frequency_cm-1": 194, "mean_frequency_by_element_cm-1": {"Cs": 56, "Si": 386, "S": 222}, "debye_temperature_of_the_mean_frequency_K": 371, "widest_gap_cm-1": 95, "branch_groups": [{"branches": 20, "range_cm-1": [0, 140], "kinetic_energy_percent": {"Cs": 60, "S": 35}}, {"branches": 1, "range_cm-1": [162, 166], "kinetic_energy_percent": {"S": 98}}, {"branches": 1, "range_cm-1": [175, 182], "kinetic_energy_percent": {"S": 87}}, {"branches": 2, "range_cm-1": [192, 199], "kinetic_energy_percent": {"S": 85, "Si": 14}}, {"branches": 1, "range_cm-1": [220, 227], "kinetic_energy_percent": {"S": 92}}, {"branches": 2, "range_cm-1": [238, 244], "kinetic_energy_percent": {"S": 77, "Si": 23}}, {"branches": 1, "range_cm-1": [274, 279], "kinetic_energy_percent": {"S": 76, "Si": 24}}, {"branches": 1, "range_cm-1": [347, 348], "kinetic_energy_percent": {"Si": 52, "S": 48}}, {"branches": 1, "range_cm-1": [375, 382], "kinetic_energy_percent": {"S": 91}}, {"branches": 1, "range_cm-1": [389, 391], "kinetic_energy_percent": {"S": 98}}, {"branches": 2, "range_cm-1": [486, 536], "kinetic_energy_percent": {"Si": 61, "S": 39}}, {"branches": 1, "range_cm-1": [545, 563], "kinetic_energy_percent": {"Si": 64, "S": 36}}, {"branches": 2, "range_cm-1": [584, 618], "kinetic_energy_percent": {"Si": 65, "S": 35}}], "zero_point_energy_meV_per_atom": 36.0, "vibrational_free_energy_meV_per_atom": {"50 K": 34, "100 K": 28, "200 K": 3, "298 K": -32, "600 K": -179, "1000 K": -434}, "vibrational_entropy_J_per_K_mol_atoms": {"50 K": 8.1, "100 K": 17.1, "200 K": 29.6, "298 K": 38.2, "600 K": 54.6, "1000 K": 67.1}, "isochoric_heat_capacity_J_per_K_mol_atoms": {"50 K": 10.4, "100 K": 15.6, "200 K": 20.3, "298 K": 22.4, "600 K": 24.2, "1000 K": 24.7}, "isochoric_specific_heat_at_298_K_J_per_g_K": 0.344, "mean_on_site_force_constant_N_per_m": {"Cs": 29, "Si": 305, "S": 133}, "rms_displacement_along_one_axis_at_298_K_Å": {"Cs": 0.168, "Si": 0.129, "S": 0.159}, "rms_displacement_along_one_axis_at_0_K_Å": {"Cs": 0.052, "Si": 0.053, "S": 0.063}, "rms_displacement_by_axis_at_298_K_Å": {"Cs": {"a": 0.177, "b": 0.169, "c": 0.171}, "Si": {"a": 0.142, "b": 0.129, "c": 0.131}, "S": {"a": 0.172, "b": 0.16, "c": 0.159}}}, "structure": {"cell": {"a": 13.57, "b": 7.123, "c": 9.83, "beta": 124.89}, "sites": [["Cs", "4i", 0.0782, 0, 0.3569], ["Cs", "4i", 0.2979, 0, 0.1865], ["Si", "4i", 0.3881, 0, 0.8252], ["S", "4g", 0, 0.2734, 0], ["S", "4i", 0.2186, 0, 0.7796], ["S", "4i", 0.392, 0, 0.6174]], "relaxed_in": "r²SCAN+rVV10", "starting_structure": "a calculated one from the Materials Project"}, "ground_state": {"method": "r²SCAN+rVV10", "program": "dft", "energy_above_hull_meV_per_atom": 0, "magnetic_order": "none"}, "notes_on_the_results": {"notes": ["The zone's boundary is listed only where a wave doubles the cell. The softest mode there has 64% of its kinetic energy on Cs and 28% on S, and moves the atoms mostly along b."]}, "run_times": {"this_property": ["r²SCAN+rVV10 single point (12 atoms, 48 k-points): 19 s on 4 vCPUs (AMD EPYC).", "r²SCAN+rVV10 single point, 96 runs: from 7 s (12 atoms, 48 k-points) to 19 s (24 atoms, 24 k-points) on 16 vCPUs (AMD EPYC), summing to 20 min.", "r²SCAN DFPT permittivity and Born charges with their ground state (12 atoms, 30 k-points, further k-points of its own for the field's response): 24 s on 4 vCPUs (AMD EPYC 9R45).", "phonopy, phonon spectrum and thermal properties from given force constants (12 atoms): 3 s on 4 vCPUs (AMD EPYC).", "phonopy, phonon density of states from given force constants (12 atoms): 2 s on 4 vCPUs (AMD EPYC).", "phonopy, phonon dispersion from given force constants (12 atoms): 1 s on 4 vCPUs (AMD EPYC).", "Together these used 5.3 vCPU-hours."]}}